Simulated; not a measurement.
{"formula": "ScMg2Pd2", "space_group": "C2/m", "property": "optical response and colour of a metal", "method": {"name": "r²SCAN", "program": "dft", "known_error": "In our tests on 21 metals, its reflectance near 633 nm missed the measured one by 4 percentage points in the median, but by 19 to 28 in copper, TiN and AuAl₂, and in an earlier test by 38 in VN."}, "notes": ["The spectrum is that of independent particles, without local fields or spin–orbit coupling. The free electrons' damping isn't calculated, but taken as 0.1 eV. The transitions between bands are smeared by 0.1 eV, and their lifetimes, which would smooth peaks and dips, are left out.", "A reflectance is a flat surface's at normal incidence, and the colour is that of its mirror reflection in daylight. They and ε are means over polarisations. The film is free-standing and has that mean ε, and the sunlight is AM1.5G. The sphere is far smaller than the wavelength, and a value for a range is a mean over photon energy.", "The lowest plasmon is taken as the first energy at which ε₁ rises through zero with an ε₂ under 2, or under 5 if that zero is sharp. The strongest peak of energy loss can lie far higher. Over 8 eV ε₁ often grazes zero, so the plasmon can be many eV wide, and another zero could have counted. Its energy hasn't been tested against measurement."], "values": {"unscreened_plasma_energy_of_free_electrons_eV": 4.65, "least_unscreened_plasma_energy_over_polarisations_eV": 3.7, "polarisation_of_plasmon_and_onset": "in the direction in which the crystal conducts best", "lowest_plasmon_eV": 11.91, "interband_onset_eV": null, "reflectance_percent": {"450 nm": 46, "550 nm": 56, "633 nm": 64, "650 nm": 65}, "permittivity_at_633_nm": {"ε1": -9.0, "ε2": 15}, "interband_ε2": {"0.5 eV": 30, "0.75 eV": 37, "1 eV": 42, "1.25 eV": 35, "1.5 eV": 27, "2 eV": 14, "3 eV": 9.3, "5 eV": 5.5}, "plasmonic_quality_−ε1/ε2_at_633_nm": 0.59, "colour_CIELAB": {"L*": 80, "a*": 2, "b*": 11, "C*": 11}, "sunlight_absorbed_by_an_opaque_piece_percent": 38, "daylight_through_a_10_nm_film_percent": 33, "width_of_hyperbolic_range_eV": 0.0, "absorption_of_a_small_sphere_in_water_um2_per_um3": {"400 to 700 nm": 22, "700 to 1350 nm": 4.6}, "mean_interband_ε2_from_800_to_2500_nm": 36}, "structure": {"cell": {"a": 8.395, "b": 4.278, "c": 5.934, "beta": 124.52}, "sites": [["Sc", "2a", 0, 0, 0], ["Mg", "4i", 0.2033, 0, 0.6362], ["Pd", "4i", 0.4093, 0, 0.2074]], "relaxed_in": "r²SCAN", "starting_structure": "a calculated one from the Alexandria database"}, "ground_state": {"method": "r²SCAN", "program": "dft", "energy_above_hull_meV_per_atom": 62, "magnetic_order": "none"}, "notes_on_the_results": {"notes": ["The free electrons' plasma energy is 4.65 eV (5.2 at 10° from c, 4.9 along b and 3.7 nearly perpendicular to the bc plane). The plasmon is given for light polarised in the direction in which the crystal conducts best. With the transitions between bands, the lowest plasmon lies at 11.91 eV, where that polarisation's ε₁ rises through zero and ε₂, with the free electrons' part, is 0.91.", "Up to 8 eV, the mean ε₂ of the transitions between bands has a local peak of 43 at 1.0 eV. For light polarised in the direction in which the crystal conducts best, the ε₂ of the transitions between bands is already over 1 at 0.3 eV, the lowest energy that is looked at, so no onset is given. A clear window, in which it stays under 1 just above the plasmon, is looked for only where the plasmon lies under 5 eV.", "At 633 nm, depending on the polarisation, the reflectance runs from 62 to 67%, a contrast of 6 points by the unrounded values.", "The absorption of a small sphere of it in water has no strong, clear peak between 0.5 and 5 eV, but rises to 89 μm² per μm³ by 5 eV. The sphere's plasmon needs ε₁ near −3.5 and a small ε₂.", "From 2.63 eV to 3.89 eV, ε₁ is negative for one polarisation and positive for another, and that is the widest of several such stretches. But to count as hyperbolic it has to be larger in size than ε₂ in both, and no such range is 0.05 eV wide. Within that stretch it comes nearest at 3.08 eV, where ε is −7.1 + 9.7i nearly perpendicular to the ab plane and 3.7 + 8.9i at 5° from a."]}, "run_times": {"this_property": ["r²SCAN single point with independent-particle optics (5 atoms, 672 k-points, 336-point k-mesh for the optics, 77 bands, k·p interpolation between the k-points): 56 s on 4 vCPUs (AMD EPYC)."]}}